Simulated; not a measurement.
{"formula": "NiRhB", "space_group": "F-43m", "property": "plasma frequency and Fermi velocity", "method": {"name": "r²SCAN", "program": "The DFT code and BoltzTraP2 26.3.1", "known_error": "In our tests on 28 metals, its plasma frequencies missed the measured ones by 13% in the median and were mostly too high, most of all in the magnets Fe and FeSn, at 1.7 and 2.6 times the measured."}, "notes": ["BoltzTraP2 interpolated the bands from 195 irreducible k-points. The sums over the Fermi surface are at 300 K, without spin–orbit coupling. The plasma frequency is Drude's, unscreened. All electrons are taken to have one mean free path λ, which isn't calculated. Correlations that make electrons heavier are left out."], "structure": {"cell": {"a": 5.032}, "sites": [["Ni", "4a", 0, 0, 0], ["Rh", "4b", 0.5, 0.5, 0.5], ["B", "4c", 0.25, 0.25, 0.25]], "relaxed_in": "r²SCAN", "starting_structure": "a calculated one from the Alexandria database"}, "values": {"plasma_frequency_eV": 7.22, "rms_fermi_velocity_1e5_m_per_s": 5.55, "resistivity_times_mean_free_path_1e-16_ohm_m2": 5.66}, "ground_state": {"method": "r²SCAN", "program": "dft", "energy_above_hull_meV_per_atom": 39, "magnetic_order": "none"}, "notes_on_the_results": {"notes": ["On their own k-mesh, these sums have 0.69 states per eV and atom at the Fermi level."]}, "run_times": {"this_property": ["r²SCAN single point with band energies, 3 runs (3 atoms, 11×11×11 k-mesh): from 3 s (bands at 84 k-points) to 15 s (bands at 320 k-points) on 4 vCPUs, summing to 25 s.", "BoltzTraP2, band interpolation and Boltzmann transport, 2 runs (3 atoms, 3 bands): 9 s (84 irreducible k-points) and 11 s (195 irreducible k-points) on 4 vCPUs (AMD EPYC).", "Together these used 3.0 vCPU-minutes."]}}